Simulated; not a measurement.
{"formula": "Fe3Sn2", "space_group": "R-3m", "property": "magnetocrystalline anisotropy and orbital moments", "method": {"name": "r²SCAN with spin–orbit coupling, in the projected form, by second variation, summed by tetrahedra, without the spins' canting", "program": "dft", "known_error": "On 20 ferromagnetic metals in our tests, given their measured structures and orders, it had the measured easy direction for 16 and the anisotropy constant within a factor of two for 10, but another order can reverse its sign. r²SCAN has no unique form for spins that can tilt. On 60 random magnets with small cells, in the DFT code but with smearing, older PAW data and coarser k-meshes, the spin–orbit part in its multicollinear form, which we trust less, differed from the projected form's by a median of 21%, and had the other sign for 6."}, "notes": ["The anisotropy is for 0 K, and includes the dipolar energy. We haven't tested the orbital moments against measurements.", "An element's sites are numbered as they come in the structure.", "The remaining notes are on the crystal's structure and ground state.", "r²SCAN puts the magnetic metals Cr, Fe and Co too low in energy beside many of their compounds, so one that has been made can seem unstable, most of all where that element is among its competing phases. r²SCAN puts grey tin, the reference for Sn, about 0.1 eV per atom too far below white tin, the metal (against the real difference in Mehl et al., arXiv:2010.07168). So a metal's formation energy can be about 0.1 eV too high for each Sn atom, as our fit to measured intermetallics also finds, with a wide scatter. That changes its energy above the hull only where elemental Sn is a competing phase.", "r²SCAN can give a metal moments that are too large, or that the real one lacks, and can choose the wrong order."], "caution": "The crystal's structure or ground state is in some doubt; see the notes after the results.", "structure": {"cell": {"a": 5.326, "c": 20.006}, "sites": [["Fe", "18h", 0.1598, 0.8402, 0.4469], ["Sn", "6c", 0, 0, 0.1043], ["Sn", "6c", 0, 0, 0.3303]], "relaxed_in": "r²SCAN", "starting_structure": "a calculated one from the Materials Project"}, "values": {"anisotropy_constant_MJ_per_m3": -0.83, "anisotropy_energy_meV_per_magnetic_atom": -0.14, "easy_plane_at_right_angles_to": "c", "direction_is_clear_of_the_k_point_error": true, "field_that_turns_it_out_of_the_plane_T": 2.0, "spin_magnetisation_T": 1.04, "orbital_moments_μB": {"spins along c": {"Fe": 0.064, "Sn1": 0.003, "Sn2": 0.005}, "spins along a": {"Fe": 0.073, "Sn1": 0.0, "Sn2": -0.002}}}, "measured": ["The measured direction of the moments is in the basal plane, at 2 K, by magnetometry, on a single crystal (Prodan et al., arXiv:2502.03239, 2025).", "A measured direction is that of the real order, which may not be the calculated one, and can change with temperature.", "Measured: net moment 1.18 μB/atom (roughly, at 5 K).", "Measured: net moment 1.26 μB/atom (roughly, at 5 K, by magnetometry, on a single crystal)."], "ground_state": {"method": "r²SCAN", "program": "dft", "energy_above_hull_meV_per_atom": 70, "magnetic_order": "ferromagnetic"}, "notes_on_the_results": {"notes": ["Spin–orbit coupling is added to the collinear state by second variation. In r²SCAN the spin moments within atomic spheres are Fe 2.63, Sn1 −0.11, Sn2 −0.08 μB.", "The spins lie in the plane at right angles to c. Along c they cost 0.142 meV per magnetic atom more, so K = −0.83 MJ/m³, to within about 0.06 from the k-points and how they are summed.", "In meV per magnetic atom, the energy along a less that along c is made of −0.089 from spin–orbit coupling in second variation with smearing, −0.020 from removing the smearing and −0.033 from the dipolar fields between the atoms (without a sample's shape). Half the change in each element's spin–orbit energy is Fe −0.028, Sn −0.055. That splits what two elements cause together equally between them, and would add up to the first part if second order were exact.", "Orbital moments are means over a site's atoms, projected on orthogonalised (Löwdin) atomic orbitals, in second variation, and positive where parallel to the atom's spin.", "As a magnet it has no easy axis, and so no magnetic hardness.", "The dipolar part is summed over the spin density of the run without spin–orbit coupling. It leaves out each atom's field on itself, taking an atom to be all the points that lie nearest to it. With touching spheres as the atoms, it would be −0.032 meV per magnetic atom, in place of −0.033.", "In its projected form, r²SCAN sees the spin density only along the direction that is being tested, so a tilt of the spins away from that direction has no exchange field. Symmetry lets the spins cant when they lie along some of these directions. The projected form leaves out the energy of that canting, which can exceed the whole anisotropy, and reverse its sign.", "The finest k-mesh has 1,960 points. The directions' energies are summed on it by tetrahedra, which have no smearing but converge more slowly with the k-mesh. The density, the spin and orbital moments and the elements' shares have a Gaussian smearing of 0.1 eV. The PAW data and the cutoff, of 561 eV, are the defaults of the DFT code.", "The remaining notes are on the crystal's structure and ground state.", "Learned potentials relaxed some other structures of this formula and put them higher, and DFT didn't calculate them, so one may still be lower."]}, "run_times": {"this_property": ["r²SCAN single point (10 atoms, 245 k-points, spin-polarised): 16 s on 4 vCPUs (Intel Xeon).", "NumPy and SciPy, dipolar sum over the spin density: 5 s on 4 vCPUs (Intel Xeon).", "r²SCAN single point with force-theorem magnetic anisotropy, continued from the converged state (10 atoms, 245 k-points, 1,960-point k-mesh for the non-self-consistent bands, spin-polarised): 2.7 min on 4 vCPUs (Intel Xeon).", "Together these used 12 vCPU-minutes."]}}